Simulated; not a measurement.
{"formula": "NiAl3", "space_group": "Pnma", "property": "a calculation that gave no result", "of": {"calculation": "a search for hops in a learned potential", "settings": {"ion": "Al", "by": "vacancy"}}, "method": {"name": "a search for hops in a learned potential, for the crystal as relaxed in r²SCAN", "program": "UPET 0.3.1, and the DFT code"}, "structure": {"cell": {"a": 6.587, "b": 7.305, "c": 4.761}, "sites": [["Ni", "4c", 0.1296, 0.25, 0.0558], ["Al", "4c", 0.4902, 0.25, 0.916], ["Al", "8d", 0.1707, 0.5568, 0.8657]], "relaxed_in": "r²SCAN", "starting_structure": "a calculated one from the Materials Project"}, "ground_state": {"method": "r²SCAN", "program": "dft", "energy_above_hull_meV_per_atom": 0, "magnetic_order": "none"}, "notes_on_the_results": {"notes": ["No barrier is given for Al by vacancies, since the lowest path that was found between Al's own sites needs a hop of 2.73 Å, while Ni's lie 2.43 Å from them, so that a cycle of jumps through those, which isn't tried, may be lower. So DFT had no sound path to calculate. The search ran in the learned potential PET-MAD, in a supercell of 64 atoms that repeats every 9.8 Å, with the crystal's lattice held. The vacancy and its saddles were then relaxed again in a cell of 320 atoms (17.8 Å), whose energies are given. The vacancy is lowest at Al1. It is 0.04 eV higher at Al2. Energies are counted from the vacancy's lowest form. The vacancy's lowest hops are one from Al2 to Al2, of 2.73 Å, with its saddle at 0.37 eV; one from Al1 to Al2, of 2.77 Å, at 0.49 eV; one from Al1 to Al2, of 2.84 Å, at 0.66 eV; one from Al2 to Al2, of 2.72 Å, at 0.67 eV; one from Al1 to Al2, of 2.87 Å, at 0.72 eV. Of 11 candidate hops, 8 were followed to a saddle. As the potential relaxes them, without DFT, the hops that it followed to a saddle cross the crystal along c at 0.37 eV, which fails a check and may be far off. That figure doesn't count as a value. Every barrier, place, length and energy here, but the perfect crystal's, comes from structures that the learned potential relaxed and DFT didn't. Within one search, any second potential only recalculates the energies, with no atom moved, and its figures aren't given here."]}, "run_times": {"this_calculation": ["The learned potential PET-MAD, relaxations and nudged elastic bands for a vacancy's hops (63 atoms, at least 8 paths, minima and saddles relaxed again with 319 atoms): 3.0 min on 16 vCPUs (AMD EPYC)."]}}